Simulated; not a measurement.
{"series": "The Hf–Rh system: Hall coefficients", "what_changes": "the structure, and the share of Rh where the formulas differ", "about": "These values are gathered from the members' own records, and the series may have further members that aren't given here. A pair of members is compared in the methods that have both. The methods disagree on it if two put it in opposite orders, each by more than any stated margin, and it's otherwise too close to tell if one is within that margin. Signs are counted likewise. A percentage is null where the mean size is within the margin. Agreement between methods doesn't show that they're right.", "quantities": [{"quantity": "the mean weak-field Hall coefficient at 295 K, for equal mean free paths, in 1e-10 m³/C", "methods_and_checks": ["Plane-wave PAW DFT, on perfect crystals at zero pressure, some of which may really be disordered, or stable only at another pressure or temperature. The main method is r²SCAN. Every method takes the main one's 0 K lattice. The transport is semiclassical, and the scattering isn't calculated: all states are assumed to have equal paths. The mean is a third of the Hall tensor's trace, and is negative for electrons. Our Hall coefficients missed their lab check, which was fixed beforehand for equal paths. In 15 nonmagnetic compounds at room temperature, two of them silicides and none an aluminide, the main method's differed from the measured ones by a median 59%, with one sign wrong, and 5 of 14 elements' signs were wrong too. For equal times the compounds' differed by 57%, with no sign wrong. With the phonons' own scattering they differed by 39%, with no sign wrong, in the 14 that gave a value. Most of the measurements are of films or were read off figures, and three doubtful ones were left out. Other studies of three of our worst misses, which we looked for only afterwards, differ from those used by up to tenfold and lie nearer to ours, so these figures may overstate our errors up to twofold."], "members": [{"member": "Hf2Rh (Fd-3m)", "note": "In HSE06 the program warned of a possible lower state, with a gap or unpaired spins, though true metals can get that warning too. None was searched for. The mean Hall coefficient's sign depends on the scattering: r²SCAN's for equal paths is the opposite of that for equal times, and so may be wrong. At 0 K, finer settings move r²SCAN's Hall tensor for equal paths by over 5% of its largest component. In r²SCAN its bands' parts of the mean Hall coefficient for equal paths nearly cancel, so unequal scattering could change even its sign. In r²SCAN the Hall tensor's terms change sharply with energy, which our row of energies may not resolve, so at 295 K it may be 10% off or more.", "r²SCAN": -0.44, "PBEsol": -0.147, "LAK": 0.285, "HSE06": -0.247, "r²SCAN with spin–orbit coupling": 1.3}, {"member": "HfRh (Pm-3m)", "note": "In HSE06 the program warned of a possible lower state, with a gap or unpaired spins, though true metals can get that warning too. None was searched for. Its lattice has imaginary harmonic phonons at 295 K in r²SCAN, PBEsol and RPBE, of up to 3.8i meV. Whether the real crystal keeps this structure wasn't calculated. In r²SCAN, PBEsol and RPBE the program warned that its phonons hadn't converged with their meshes.", "r²SCAN": -0.818, "PBEsol": -0.903, "LAK": -0.725, "HSE06": -0.772, "r²SCAN with spin–orbit coupling": -0.751}, {"member": "HfRh3 (Pm-3m)", "r²SCAN": 1.37, "PBEsol": 1.36, "LAK": 1.33, "HSE06": 1.62, "r²SCAN with spin–orbit coupling": 1.41}], "agreement": {"margin": 0.05, "all methods": {"on_each_member's_sign": {"agree": 2, "disagree": 1}, "on_each_pair's_order": {"agree": 3, "disagree": 0}}, "PBEsol against r²SCAN": {"on_each_member's_sign": {"agree": 3, "disagree": 0}, "on_each_pair's_order": {"agree": 3, "disagree": 0}, "mean_difference": 0.066, "mean_absolute_difference_as_percent_of_the_mean_size": 14.8, "mean_absolute_difference_in_changes_between_members_as_percent_of_their_mean_size": 17.3}, "LAK against r²SCAN": {"on_each_member's_sign": {"agree": 2, "disagree": 1}, "on_each_pair's_order": {"agree": 3, "disagree": 0}, "mean_difference": 0.259, "mean_absolute_difference_as_percent_of_the_mean_size": 32.6, "mean_absolute_difference_in_changes_between_members_as_percent_of_their_mean_size": 35.0}, "HSE06 against r²SCAN": {"on_each_member's_sign": {"agree": 3, "disagree": 0}, "on_each_pair's_order": {"agree": 3, "disagree": 0}, "mean_difference": 0.163, "mean_absolute_difference_as_percent_of_the_mean_size": 18.6, "mean_absolute_difference_in_changes_between_members_as_percent_of_their_mean_size": 9.3}, "r²SCAN with spin–orbit coupling against r²SCAN": {"on_each_member's_sign": {"agree": 2, "disagree": 1}, "on_each_pair's_order": {"agree": 3, "disagree": 0}, "mean_difference": 0.616, "mean_absolute_difference_as_percent_of_the_mean_size": 70.3, "mean_absolute_difference_in_changes_between_members_as_percent_of_their_mean_size": 77.7}}}, {"quantity": "the mean weak-field Hall coefficient at 295 K, for equal relaxation times, in 1e-10 m³/C", "methods_and_checks": ["Plane-wave PAW DFT, on perfect crystals at zero pressure, some of which may really be disordered, or stable only at another pressure or temperature. The main method is r²SCAN. Every method takes the main one's 0 K lattice. The transport is semiclassical, and the scattering isn't calculated: all states are assumed to have equal times. The mean is a third of the Hall tensor's trace, and is negative for electrons. Our Hall coefficients missed their lab check, which was fixed beforehand for equal paths. In 15 nonmagnetic compounds at room temperature, two of them silicides and none an aluminide, the main method's differed from the measured ones by a median 59%, with one sign wrong, and 5 of 14 elements' signs were wrong too. For equal times the compounds' differed by 57%, with no sign wrong. With the phonons' own scattering they differed by 39%, with no sign wrong, in the 14 that gave a value. Most of the measurements are of films or were read off figures, and three doubtful ones were left out. Other studies of three of our worst misses, which we looked for only afterwards, differ from those used by up to tenfold and lie nearer to ours, so these figures may overstate our errors up to twofold."], "members": [{"member": "Hf2Rh (Fd-3m)", "note": "In HSE06 the program warned of a possible lower state, with a gap or unpaired spins, though true metals can get that warning too. None was searched for. The mean Hall coefficient's sign depends on the scattering: r²SCAN's for equal paths is the opposite of that for equal times, and so may be wrong. At 0 K, finer settings move r²SCAN's Hall tensor for equal paths by over 5% of its largest component. In r²SCAN its bands' parts of the mean Hall coefficient for equal paths nearly cancel, so unequal scattering could change even its sign. In r²SCAN the Hall tensor's terms change sharply with energy, which our row of energies may not resolve, so at 295 K it may be 10% off or more.", "r²SCAN": 0.674, "PBEsol": 0.678, "LAK": 1.7, "HSE06": 1.11, "r²SCAN with spin–orbit coupling": 3.6}, {"member": "HfRh (Pm-3m)", "note": "In HSE06 the program warned of a possible lower state, with a gap or unpaired spins, though true metals can get that warning too. None was searched for. Its lattice has imaginary harmonic phonons at 295 K in r²SCAN, PBEsol and RPBE, of up to 3.8i meV. Whether the real crystal keeps this structure wasn't calculated. In r²SCAN, PBEsol and RPBE the program warned that its phonons hadn't converged with their meshes.", "r²SCAN": -0.654, "PBEsol": -0.809, "LAK": -0.451, "HSE06": -0.466, "r²SCAN with spin–orbit coupling": -0.522}, {"member": "HfRh3 (Pm-3m)", "r²SCAN": 1.93, "PBEsol": 1.96, "LAK": 1.95, "HSE06": 2.14, "r²SCAN with spin–orbit coupling": 1.95}], "agreement": {"margin": 0.05, "all methods": {"on_each_member's_sign": {"agree": 3, "disagree": 0}, "on_each_pair's_order": {"agree": 2, "disagree": 1}}, "PBEsol against r²SCAN": {"on_each_member's_sign": {"agree": 3, "disagree": 0}, "on_each_pair's_order": {"agree": 3, "disagree": 0}, "mean_difference": -0.0403, "mean_absolute_difference_as_percent_of_the_mean_size": 5.8, "mean_absolute_difference_in_changes_between_members_as_percent_of_their_mean_size": 7.2}, "LAK against r²SCAN": {"on_each_member's_sign": {"agree": 3, "disagree": 0}, "on_each_pair's_order": {"agree": 3, "disagree": 0}, "mean_difference": 0.416, "mean_absolute_difference_as_percent_of_the_mean_size": 38.3, "mean_absolute_difference_in_changes_between_members_as_percent_of_their_mean_size": 38.9}, "HSE06 against r²SCAN": {"on_each_member's_sign": {"agree": 3, "disagree": 0}, "on_each_pair's_order": {"agree": 3, "disagree": 0}, "mean_difference": 0.278, "mean_absolute_difference_as_percent_of_the_mean_size": 25.6, "mean_absolute_difference_in_changes_between_members_as_percent_of_their_mean_size": 9.6}, "r²SCAN with spin–orbit coupling against r²SCAN": {"on_each_member's_sign": {"agree": 3, "disagree": 0}, "on_each_pair's_order": {"agree": 2, "disagree": 1}, "mean_difference": 1.03, "mean_absolute_difference_as_percent_of_the_mean_size": 94.5, "mean_absolute_difference_in_changes_between_members_as_percent_of_their_mean_size": 112.5}}}, {"quantity": "the transverse magnetoresistance at 295 K, in 10 T and for a path of 10 nm, in %", "methods_and_checks": ["Plane-wave PAW DFT, on perfect crystals at zero pressure, some of which may really be disordered, or stable only at another pressure or temperature. The main method is r²SCAN. Every method takes the main one's 0 K lattice. The transport is semiclassical, and the scattering isn't calculated: all states are assumed to have equal paths. It's a mean over three axes at right angles, and has no lab check."], "members": [{"member": "Hf2Rh (Fd-3m)", "note": "In HSE06 the program warned of a possible lower state, with a gap or unpaired spins, though true metals can get that warning too. None was searched for.", "r²SCAN": 2.8, "PBEsol": 3.0, "LAK": 2.5, "HSE06": 2.4, "r²SCAN with spin–orbit coupling": 2.2}, {"member": "HfRh (Pm-3m)", "note": "In HSE06 the program warned of a possible lower state, with a gap or unpaired spins, though true metals can get that warning too. None was searched for. Its lattice has imaginary harmonic phonons at 295 K in r²SCAN, PBEsol and RPBE, of up to 3.8i meV. Whether the real crystal keeps this structure wasn't calculated. In r²SCAN, PBEsol and RPBE the program warned that its phonons hadn't converged with their meshes.", "r²SCAN": 0.72, "PBEsol": 0.74, "LAK": 0.73, "HSE06": 0.75, "r²SCAN with spin–orbit coupling": 0.59}, {"member": "HfRh3 (Pm-3m)", "r²SCAN": 0.35, "PBEsol": 0.53, "LAK": 0.3, "HSE06": 0.31, "r²SCAN with spin–orbit coupling": 0.3}], "agreement": {"margin": 0.01, "all methods": {"on_each_member's_sign": {"agree": 3, "disagree": 0}, "on_each_pair's_order": {"agree": 3, "disagree": 0}}, "PBEsol against r²SCAN": {"on_each_member's_sign": {"agree": 3, "disagree": 0}, "on_each_pair's_order": {"agree": 3, "disagree": 0}, "mean_difference": 0.133, "mean_absolute_difference_as_percent_of_the_mean_size": 10.3, "mean_absolute_difference_in_changes_between_members_as_percent_of_their_mean_size": 7.3}, "LAK against r²SCAN": {"on_each_member's_sign": {"agree": 3, "disagree": 0}, "on_each_pair's_order": {"agree": 3, "disagree": 0}, "mean_difference": -0.113, "mean_absolute_difference_as_percent_of_the_mean_size": 9.3, "mean_absolute_difference_in_changes_between_members_as_percent_of_their_mean_size": 12.7}, "HSE06 against r²SCAN": {"on_each_member's_sign": {"agree": 3, "disagree": 0}, "on_each_pair's_order": {"agree": 3, "disagree": 0}, "mean_difference": -0.137, "mean_absolute_difference_as_percent_of_the_mean_size": 12.1, "mean_absolute_difference_in_changes_between_members_as_percent_of_their_mean_size": 17.6}, "r²SCAN with spin–orbit coupling against r²SCAN": {"on_each_member's_sign": {"agree": 3, "disagree": 0}, "on_each_pair's_order": {"agree": 3, "disagree": 0}, "mean_difference": -0.26, "mean_absolute_difference_as_percent_of_the_mean_size": 20.2, "mean_absolute_difference_in_changes_between_members_as_percent_of_their_mean_size": 22.4}}}]}